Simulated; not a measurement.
{"formula": "ScFeNiSi2", "space_group": "I-4m2", "property": "magnetocrystalline anisotropy and orbital moments", "method": {"name": "r²SCAN with spin–orbit coupling, in the projected form, by second variation, summed by tetrahedra", "program": "dft", "known_error": "On 20 ferromagnetic metals in our tests, given their measured structures and orders, it had the measured easy direction for 16 and the anisotropy constant within a factor of two for 10, but another order can reverse its sign. r²SCAN has no unique form for spins that can tilt. On 60 random magnets with small cells, in the DFT code but with smearing, older PAW data and coarser k-meshes, the spin–orbit part in its multicollinear form, which we trust less, differed from the projected form's by a median of 21%, and had the other sign for 6. In the projected form, second variation came within 10% of self-consistent runs for 56 of the 58 of those that had both."}, "notes": ["In the calculated order, spins are opposed in all of the Fe–Fe pairs at 3.84 Å and in none at 5.42 Å. The real crystal's pattern can be another.", "The anisotropy is for 0 K, and includes the dipolar energy. We haven't tested the orbital moments against measurements.", "The remaining notes are on the crystal's structure and ground state.", "r²SCAN puts the magnetic metals Cr, Fe and Co too low in energy beside many of their compounds, so one that has been made can seem unstable, most of all where that element is among its competing phases.", "r²SCAN can give a metal moments that are too large, or that the real one lacks, and can choose the wrong order."], "caution": "The crystal's structure or ground state is in some doubt; see the notes after the results.", "values": {"anisotropy_constant_MJ_per_m3": -0.26, "anisotropy_energy_meV_per_magnetic_atom": -0.11, "easy_plane_at_right_angles_to": "c", "direction_is_clear_of_the_k_point_error": true, "orbital_moments_μB": {"spins along c": {"Fe": 0.028}, "spins along [110]": {"Fe": 0.04}}}, "structure": {"cell": {"a": 3.836, "c": 9.466}, "sites": [["Sc", "2a", 0, 0, 0], ["Fe", "2c", 0, 0.5, 0.25], ["Ni", "2d", 0, 0.5, 0.75], ["Si", "4e", 0, 0, 0.3752]], "relaxed_in": "r²SCAN", "starting_structure": "a calculated one from the Alexandria database"}, "ground_state": {"method": "r²SCAN", "program": "dft", "energy_above_hull_meV_per_atom": 43, "magnetic_order": "antiferromagnetic"}, "notes_on_the_results": {"notes": ["Spin–orbit coupling is added to the collinear state by second variation. In r²SCAN the spin moments within atomic spheres are Fe ±1.58, Ni ±0.04 μB.", "The spins lie in the plane at right angles to c. Along c they cost 0.113 meV per magnetic atom more, so K = −0.260 MJ/m³, to within about 0.019 from the k-points and how they are summed. The order has less symmetry than the crystal, and this is for the domain whose spins are reversed by the shortest step along [1 −1 1] and kept by that along [111].", "In meV per magnetic atom, the energy along [110] less that along c is made of −0.115 from spin–orbit coupling in second variation with smearing, −0.001 from removing the smearing and +0.003 from the dipolar fields between the atoms (without a sample's shape). Half the change in each element's spin–orbit energy is Sc −0.006, Fe −0.148, Ni +0.047, Si −0.007. That splits what two elements cause together equally between them, and would add up to the first part if second order were exact.", "Orbital moments are means over a site's atoms, projected on orthogonalised (Löwdin) atomic orbitals, in second variation, and positive where parallel to the atom's spin.", "The dipolar part is summed over the spin density of the run without spin–orbit coupling. It leaves out each atom's field on itself, taking an atom to be all the points that lie nearest to it.", "In its projected form, r²SCAN sees the spin density only along the direction that is being tested, so a tilt of the spins away from that direction has no exchange field.", "The finest k-mesh has 2,400 points. The directions' energies are summed on it by tetrahedra, which have no smearing but converge more slowly with the k-mesh. The density, the spin and orbital moments and the elements' shares have a Gaussian smearing of 0.1 eV. The PAW data and the cutoff, of 561 eV, are the defaults of the DFT code.", "The remaining notes are on the crystal's structure and ground state.", "In its magnetic order, a distortion strains the crystal by up to 0.2%, which is averaged out in the structure that is given."]}, "run_times": {"this_property": ["r²SCAN single point (10 atoms, 300 k-points, spin-polarised): 61 s on 4 vCPUs (Intel Xeon).", "NumPy and SciPy, dipolar sum over the spin density: 8 s on 4 vCPUs (Intel Xeon).", "r²SCAN single point with force-theorem magnetic anisotropy, continued from the converged state (10 atoms, 300 k-points, 2,400-point k-mesh for the non-self-consistent bands, spin-polarised): 11 min on 4 vCPUs (Intel Xeon).", "Together these used 48 vCPU-minutes."]}}